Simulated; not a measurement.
{"formula": "Co2ZnGe2", "space_group": "Pmma", "property": "Bader charges", "method": {"name": "r²SCAN, with Bader's analysis of the density", "program": "our DFT code", "known_error": "In our tests on over 100 crystals, our DFT code's and VASP's mean charges of an element differed by 0.01 e in the median, and by about 0.3 e at most, in perchlorates, where our DFT code's match a calculation with all the electrons."}, "notes": ["Sites are numbered by element in the order of the structure's list, and are given only where an element's atoms differ by 0.05 e or more.", "A Bader charge is not an oxidation state: in a salt it's usually smaller, and in an alloy it also counts how the atoms share the space.", "Our own script averages the atoms' charges, and gives any maximum of the density on a bond between two like atoms of a non-metal or metalloid to those atoms.", "Electrons between the atoms, as in an electride, count as an atom's unless the density has a maximum there.", "The remaining notes are on the crystal's structure and ground state.", "r²SCAN puts the magnetic metals Cr, Fe and Co too low in energy beside many of their compounds, so one that has been made can seem unstable, most of all where that element is among its competing phases.", "r²SCAN can give a metal moments that are too large, or that the real one lacks, and can choose the wrong order."], "structure": {"cell": {"a": 5.01, "b": 3.878, "c": 6.751}, "sites": [["Co", "2a", 0, 0, 0], ["Co", "2e", 0.25, 0, 0.3456], ["Zn", "2d", 0, 0.5, 0.5], ["Ge", "2e", 0.25, 0, 0.7062], ["Ge", "2f", 0.25, 0.5, 0.1107]], "relaxed_in": "r²SCAN", "starting_structure": "a calculated one, made by putting other elements into a structure from the Materials Project or the Crystallography Open Database and relaxing it with the learned potential PET-OMat"}, "values": {"mean_charges_e": {"Co": -0.1, "Zn": 0.21, "Ge": 0.0}, "charges_of_unlike_sites_e": {"Ge1": -0.1, "Ge2": 0.09}, "mean_basin_volumes_Å3": {"Co": 11.3, "Zn": 12.0, "Ge": 15.5}}, "ground_state": {"method": "r²SCAN", "program": "our DFT code", "energy_above_hull_meV_per_atom": 67, "magnetic_order": "antiferromagnetic"}, "run_times": {"this_property": ["Our DFT code, r²SCAN single point with Bader charges (20 atoms, 350 k-points, spin-polarised): 77 s on 16 vCPUs (AMD EPYC)."]}}